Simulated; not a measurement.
{"material": "amorphous B₅₇Si₄₃ at 2.421 g/cm³", "family": "covalent amorphous films", "design": {"base": "Si", "second": "B", "second_percent": 57, "third": null, "third_percent": 0, "fourth": null, "fourth_percent": 0, "packing": 102}, "nominal_atomic_percent": {"B": 57.0, "Si": 43.0}, "method": "One cell of this glass, which learned potentials quenched from the melt and DFT then relaxed. One cell's values scatter about the glass's. Springs hindered gas molecules from forming while it was hot, and where there is Si they also hinder any O from bonding to C or H. The density is an input. So fast a quench leaves far more dangling bonds than a real film has, and the composition may really crystallise or unmix. VASP then calculated the cells in r²SCAN+rVV10 at one k-point, without spin. A cell counts as relaxed if no force is over 0.15 eV/Å. A learned potential proposes how the ions follow a strain or a field, and directions in which it slides are pinned. That can leave one cell's modulus a fifth too high. The moduli are Voigt's averages, an upper bound. Neighbours are counted within 0.4 Å of the sum of their covalent radii but not across four-membered rings, and their means are over the atoms other than hydrogen. The mean bond length averages each kind of bond's median, and leaves out bonds to hydrogen. The formation energy is from the elements' crystals and molecules, whose runs had their own cutoff and k-meshes, with no correction. The electrons' responses are plain r²SCAN's. The spectrum is of independent electrons on a finer mesh, with the empty bands raised by HSE06's shift. The index is at 633 nm, from ε∞ in a finite field, with that spectrum's dispersion. A defect's absorption can pull a cell's index below √ε∞.", "check_against_measurements": {"summary": "Against measurements on deposited films, at their measured densities, this method's mean error, and its root-mean-square error in a change, were: Young's modulus 15% high and 31% (9 cases, and 4 with no value); index 31% high and 76% (10 cases, and 7 with no value); dielectric constant κ 4% low and 23% (13 cases, and 1 with no value). Over amorphous materials of all sorts, they were 1% high and 2% for 50 bond lengths, and 1% high and 13% for 53 coordination numbers. The index did no better than predicting no change. No formation energy or thermal conductivity was compared.", "properties": {"Young's modulus": {"bar": "missed, with an error in a change of 31%, against a bar of 22% and 143% for predicting no change", "least_change_taken_as_resolved": "37%"}, "dielectric constant κ": {"bar": "missed, with an error in a change of 23%, against a bar of 15% and 40% for predicting no change", "least_change_taken_as_resolved": "27%"}, "mean bond length": {"bar": "missed, with an error in a change of 2.7% among films, against a bar of 2% and 22% for predicting no change", "least_change_taken_as_resolved": "4%"}, "mean coordination number": {"bar": "missed, with an error in a change of 13% (15% among films), against a bar of 10% and 69% for predicting no change", "least_change_taken_as_resolved": "17%"}}, "failed": {"refractive index": "an error in a change of 76%, against a bar of 3.5% and 18% for predicting no change"}}, "atoms_in_the_cell": {"B": 56, "Si": 42}, "density_g_per_cm3": 2.421, "youngs_modulus_gpa": 180.646, "mean_coordination": 5.082, "mean_bond_length_angstrom": 2.005, "formation_energy_ev_per_atom": 0.25, "pressure_gpa": -3.156, "bulk_modulus_gpa": 110.92, "shear_modulus_gpa": 73.519, "hse06_gap_between_levels_at_gamma_ev": 0.265, "failures": ["It gave no response to a field. Its gap in r²SCAN is under 0.25 eV, which is too narrow for a finite field."], "structure_from_the_learned_potential": {"cubic_cell_side_angstrom": 10.698, "positions_angstrom": {"B": [[9.917, 7.808, 0.32], [1.523, 7.678, 9.115], [0.891, 10.67, 3.896], [7.825, 1.316, 1.133], [2.768, 8.653, 10.013], [5.521, 3.547, 9.938], [10.085, 9.5, 10.113], [7.67, 5.148, 0.352], [7.098, 2.858, 9.183], [9.747, 5.435, 3.797], [0.269, 5.904, 6.435], [10.021, 10.499, 4.696], [7.995, 1.556, 10.054], [0.564, 10.532, 0.224], [10.501, 8.046, 9.262], [6.902, 8.609, 1.491], [7.999, 0.997, 6.393], [5.401, 7.907, 2.351], [9.596, 5.379, 7.454], [10.256, 4.145, 6.437], [7.426, 9.234, 5.032], [8.576, 3.865, 10.014], [1.176, 9.563, 9.434], [2.853, 8.782, 1.182], [9.981, 9.678, 6.234], [6.935, 7.279, 2.536], [8.863, 4.063, 1.021], [9.129, 8.957, 4.852], [8.753, 1.025, 4.822], [6.63, 2.343, 2.069], [3.77, 2.677, 6.89], [5.946, 4.818, 0.468], [7.202, 0.295, 4.959], [7.159, 4.163, 1.806], [8.542, 4.239, 6.549], [8.301, 2.755, 2.014], [6.97, 4.574, 9.545], [2.292, 10.093, 0.152], [0.509, 6.681, 1.147], [9.078, 2.414, 0.456], [1.667, 7.728, 2.09], [8.482, 8.846, 6.471], [8.412, 10.253, 3.931], [2.5, 8.067, 5.66], [10.021, 9.49, 1.136], [8.74, 10.396, 7.315], [2.428, 2.335, 5.844], [5.476, 3.263, 1.065], [4.285, 9.132, 2.075], [10.609, 8.065, 1.98], [9.171, 4.193, 4.934], [0.381, 6.613, 10.103], [0.202, 4.722, 4.958], [9.75, 0.76, 6.258], [0.295, 6.362, 4.745], [7.142, 10.13, 6.55]], "Si": [[0.292, 1.85, 0.255], [7.336, 2.722, 7.153], [6.723, 8.815, 10.12], [9.233, 7.417, 7.727], [3.69, 2.408, 1.483], [0.561, 2.204, 6.84], [3.557, 5.249, 3.483], [4.614, 6.093, 1.441], [9.821, 7.527, 3.721], [3.641, 0.884, 10.425], [7.497, 5.612, 7.786], [2.047, 7.064, 3.992], [10.288, 4.839, 9.271], [3.808, 3.773, 8.641], [8.249, 10.171, 1.936], [1.933, 6.891, 7.235], [4.016, 9.307, 5.475], [8.032, 7.138, 0.44], [9.147, 2.601, 3.791], [5.566, 4.904, 4.696], [6.031, 1.572, 10.691], [0.558, 1.849, 3.3], [5.256, 9.885, 7.368], [5.432, 2.866, 5.773], [4.074, 6.183, 7.958], [1.883, 3.688, 4.402], [7.462, 5.461, 3.368], [2.657, 0.648, 4.728], [4.159, 0.38, 2.912], [10.462, 4.984, 1.928], [1.543, 3.315, 1.782], [5.946, 1.472, 3.876], [1.252, 9.55, 5.902], [1.69, 0.117, 7.868], [2.469, 6.845, 0.326], [8.478, 10.419, 9.289], [5.843, 8.138, 4.513], [1.294, 3.142, 9.111], [4.597, 8.296, 9.062], [1.159, 9.748, 2.119], [3.863, 0.981, 8.05], [5.752, 6.46, 6.349]]}}, "structure_relaxed_by_dft": {"cubic_cell_side_angstrom": 10.698, "positions_angstrom": {"B": [[9.947, 7.822, 0.305], [1.573, 7.662, 9.136], [0.89, 10.644, 3.882], [7.835, 1.317, 1.149], [2.79, 8.66, 10.027], [5.499, 3.564, 9.946], [10.083, 9.482, 10.119], [7.65, 5.164, 0.335], [7.142, 2.824, 9.188], [9.735, 5.414, 3.831], [0.276, 5.92, 6.473], [10.026, 10.444, 4.715], [7.929, 1.471, 10.073], [0.545, 10.533, 0.232], [10.57, 8.076, 9.258], [6.895, 8.64, 1.402], [7.996, 1.002, 6.392], [5.454, 7.889, 2.346], [9.56, 5.402, 7.46], [10.298, 4.148, 6.502], [7.363, 9.236, 5.013], [8.562, 3.929, 10.011], [1.156, 9.54, 9.462], [2.865, 8.798, 1.201], [9.914, 9.617, 6.28], [7.037, 7.28, 2.378], [8.864, 4.086, 0.996], [9.072, 8.917, 4.862], [8.775, 1.004, 4.836], [6.605, 2.424, 2.098], [3.761, 2.683, 6.846], [5.94, 4.849, 0.421], [7.195, 0.31, 4.95], [7.195, 4.22, 1.8], [8.591, 4.226, 6.572], [8.285, 2.763, 2.025], [6.939, 4.563, 9.527], [2.285, 10.107, 0.165], [0.507, 6.682, 1.165], [9.044, 2.431, 0.444], [1.676, 7.719, 2.103], [8.401, 8.827, 6.473], [8.4, 10.228, 3.93], [2.442, 8.083, 5.65], [10.015, 9.487, 1.144], [8.688, 10.387, 7.333], [2.402, 2.283, 5.868], [5.439, 3.268, 1.077], [4.318, 9.103, 2.057], [10.603, 8.057, 1.996], [9.248, 4.134, 4.996], [0.402, 6.607, 10.112], [0.248, 4.721, 5.02], [9.733, 0.726, 6.296], [0.306, 6.339, 4.728], [7.102, 10.141, 6.553]], "Si": [[0.247, 1.822, 0.227], [7.32, 2.718, 7.177], [6.755, 8.76, 10.036], [9.461, 7.468, 7.614], [3.66, 2.399, 1.482], [0.548, 2.162, 6.879], [3.658, 5.266, 3.487], [4.564, 6.088, 1.38], [9.796, 7.509, 3.721], [3.668, 0.868, 10.429], [7.44, 5.55, 7.724], [2.072, 7.058, 3.975], [10.305, 4.871, 9.303], [3.797, 3.77, 8.648], [8.258, 10.182, 1.936], [1.952, 6.909, 7.262], [3.983, 9.298, 5.526], [8.066, 7.134, 0.395], [9.146, 2.584, 3.793], [5.66, 4.962, 4.695], [6.003, 1.585, 0.023], [0.556, 1.83, 3.295], [5.227, 9.921, 7.388], [5.44, 2.914, 5.798], [4.068, 6.145, 7.94], [1.955, 3.703, 4.389], [7.553, 5.547, 3.353], [2.67, 0.635, 4.684], [4.196, 0.371, 2.895], [10.46, 4.993, 1.922], [1.547, 3.321, 1.851], [5.942, 1.508, 3.875], [1.2, 9.568, 5.867], [1.653, 0.074, 7.88], [2.444, 6.864, 0.32], [8.461, 10.362, 9.308], [5.734, 8.186, 4.47], [1.284, 3.173, 9.136], [4.6, 8.276, 9.071], [1.149, 9.725, 2.095], [3.81, 0.996, 8.038], [5.747, 6.536, 6.381]]}}, "run_times": ["melt and quenches on learned NEPs in LAMMPS, and an anneal on PET-MAD-S 1.6, 6 runs (98 to 102 atoms): 4,751 to 5,725 s each on 4 vCPUs (AMD EPYC).", "r²SCAN+rVV10 relaxation in VASP, 6 runs (98 to 102 atoms): 292 to 732 s each on 16 vCPUs (AMD EPYC, Intel Xeon).", "r²SCAN response to a field in VASP, with no result, 3 runs: 25 to 36 s each on 16 vCPUs (AMD EPYC, Intel Xeon).", "r²SCAN+rVV10 elastic constants in VASP, 6 runs (98 to 102 atoms): 458 to 755 s each on 16 vCPUs (AMD EPYC, Intel Xeon).", "HSE06 levels in VASP, 4 runs (98 to 102 atoms): 42 to 210 s each on 16 vCPUs (AMD EPYC, Intel Xeon).", "r²SCAN optical spectrum in VASP, 4 runs (98 to 102 atoms): 178 to 217 s each on 16 vCPUs (AMD EPYC, Intel Xeon).", "r²SCAN response to a field in VASP (102 atoms): 1,273 s on 16 vCPUs (AMD EPYC).", "r²SCAN+rVV10 force constants in VASP (102 atoms): 732 s on 16 vCPUs (AMD EPYC)."]}